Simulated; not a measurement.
{"formula": "Na3Cu3Sb2", "space_group": "R-3m", "property": "band gap", "method": {"name": "HSE06, without phonons or spin–orbit coupling, but for the values that name the coupling", "program": "dft", "known_error": "In our tests on 80 compounds of Cu or Ag, HSE06 missed the measured gap by 0.35 eV on average, and was usually too narrow."}, "notes": ["HSE06's band edges were sought on its k-mesh, at points where the ground state's bands lie at or near their edges, and where its own levels pointed to a narrower gap. So a place that symmetry doesn't fix is usually taken from those bands, and is only rough.", "The change that spin–orbit coupling makes to the gap is from HSE06 made self-consistent with it.", "Coordinates of k are in the reciprocal axes of the conventional cell."], "values": {"band_gap_eV": 0.83, "gap_type": "indirect", "valence_top_at": "zone-boundary point k = (0, 0, 1.5)", "conduction_bottom_at": "zone-boundary point k = (0, 0.5, 1)", "least_direct_gap_eV": 1.17, "least_direct_gap_at": "near k = (0, 0, 1)", "band_gap_with_spin_orbit_eV": 0.69, "least_direct_gap_with_spin_orbit_eV": 1.03}, "structure": {"cell": {"a": 5.375, "c": 21.334}, "sites": [["Na", "3a", 0, 0, 0], ["Na", "6c", 0, 0, 0.417], ["Cu", "9d", 0.5, 0, 0.5], ["Sb", "6c", 0, 0, 0.2605]], "relaxed_in": "r²SCAN", "starting_structure": "a calculated one from the Open Quantum Materials Database"}, "ground_state": {"method": "r²SCAN", "program": "dft", "energy_above_hull_meV_per_atom": 46, "band_gap_eV": 0.5, "band_gap_with_spin_orbit_eV": 0.39, "magnetic_order": "none"}, "run_times": {"this_property": ["HSE06 single point with band energies, 2 runs (8 atoms): 7 s (25 k-points, bands at 3 k-points) and 17 s (108 k-points, bands at 4 k-points) on 16 vCPUs (AMD EPYC).", "HSE06+SOC single point with band energies (8 atoms, 25 k-points, bands at 3 k-points): 1.7 min on 16 vCPUs (Intel Xeon).", "Together these used 34 vCPU-minutes."]}}